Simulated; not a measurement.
{"formula": "Sr2MnNi3As4", "space_group": "P-4m2", "property": "Bader charges", "method": {"name": "r²SCAN, with Bader's analysis of the density", "program": "our DFT code", "known_error": "In our tests on over 100 crystals, our DFT code's and VASP's mean charges of an element differed by 0.01 e in the median, and by about 0.3 e at most, in perchlorates, where our DFT code's match a calculation with all the electrons."}, "notes": ["Sites are numbered by element in the order of the structure's list, and are given only where an element's atoms differ by 0.05 e or more.", "A Bader charge is not an oxidation state: in a salt it's usually smaller, and in an alloy it also counts how the atoms share the space.", "Our own script averages the atoms' charges, and gives any maximum of the density on a bond between two like atoms of a non-metal or metalloid to those atoms.", "Electrons between the atoms, as in an electride, count as an atom's unless the density has a maximum there.", "The remaining notes are on the crystal's structure and ground state.", "r²SCAN can give a metal moments that are too large, or that the real one lacks, and can choose the wrong order."], "structure": {"cell": {"a": 4.246, "c": 9.937}, "sites": [["Sr", "2g", 0, 0.5, 0.2588], ["Mn", "1a", 0, 0, 0], ["Ni", "1b", 0.5, 0.5, 0], ["Ni", "2g", 0, 0.5, 0.6111], ["As", "1c", 0.5, 0.5, 0.5], ["As", "1d", 0, 0, 0.5], ["As", "2g", 0, 0.5, 0.8613]], "relaxed_in": "r²SCAN", "starting_structure": "a calculated one from the Alexandria database"}, "values": {"mean_charges_e": {"Sr": 1.38, "Mn": 0.75, "Ni": -0.11, "As": -0.8}, "charges_of_unlike_sites_e": {"As1": -0.47, "As2": -0.47, "As3": -1.12}, "mean_basin_volumes_Å3": {"Sr": 17.3, "Mn": 13.5, "Ni": 14.3, "As": 22.0}}, "ground_state": {"method": "r²SCAN", "program": "our DFT code", "energy_above_hull_meV_per_atom": 38, "magnetic_order": "ferromagnetic"}, "run_times": {"this_property": ["Our DFT code, r²SCAN single point with Bader charges (10 atoms, 512 k-points, spin-polarised): 41 s on 16 vCPUs (AMD EPYC)."]}}